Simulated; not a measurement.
{"series": "Guests in place of Si at the (103)[010] symmetric tilt boundary of WSi2 (C11b)", "what_changes": "the guest", "about": "These values are gathered from the members' own records, and the series may have further members that aren't given here. A pair of members is compared in the methods that have both. The methods disagree on it if two put it in opposite orders, each by more than any stated margin, and it's otherwise too close to tell if one is within that margin. Signs are counted likewise. A percentage is null where the mean size is within the margin. Agreement between methods doesn't show that they're right.", "quantities": [{"quantity": "segregation energy, in eV: the guest's lowest form at the boundary less its lowest in the bulk, so negative where it's bound", "methods_and_checks": ["r²SCAN relaxations, from a learned potential's search, with the other methods as single points on those structures, scaled to their own lattices. They're at 0 K, with one guest in a small periodic cell. A guest is kept to its named sort of site, in the bulk too, though it may prefer another. In our tests on 6 cases in conducting compounds, twice the area moved the lowest segregation energy by 0.03 eV on average (3% of the mean size, and at most 0.05 eV), and the change in the work of separation by 0.02 eV on average (2% of the mean size, and at most 0.03 eV). Harder searches on other potentials found a form over 0.05 eV lower, in the bulk or at the boundary, in 1 of 20 random cases, and on the faces in 1 of 20. The wider cells were of NiAl, RuAl and TiN, the searches were in those, ZrN and TaN, and neither had a silicide or an antisite. The perfect crystal's energy, from which a segregation energy counts, is corrected to a cell of 432 sites, by a method's own change there, or else by that of r²SCAN (or RPBE, for RPBE+D4). In MoSi2 and WSi2 a defect's energy can converge slowly with the cell's size. So a weak binding's sign may differ at a lower coverage. Too few measurements could be compared to pass or fail our segregation energies in conducting compounds. Against the only one, a loosely measured free energy in NiAl, r²SCAN bound the guest too strongly, by 438% of the measured size."], "members": [{"member": "B in place of Si", "r²SCAN": -0.25, "PBEsol": -0.21, "RPBE": -0.2}, {"member": "C in place of Si", "r²SCAN": -1.32, "PBEsol": -0.89, "RPBE": -1.08}, {"member": "Al in place of Si", "r²SCAN": -0.35, "PBEsol": -0.29, "RPBE": -0.24}, {"member": "P in place of Si", "r²SCAN": -0.13, "PBEsol": -0.13, "RPBE": -0.17}, {"member": "S in place of Si", "r²SCAN": -0.74, "PBEsol": -0.81, "RPBE": -0.85}, {"member": "Cl in place of Si", "r²SCAN": -1.68, "PBEsol": -1.44, "RPBE": -1.44}, {"member": "Ti in place of Si", "r²SCAN": -1.67, "PBEsol": -1.57, "RPBE": -1.49}, {"member": "Cu in place of Si", "r²SCAN": -0.89, "PBEsol": -0.8, "RPBE": -0.72}, {"member": "As in place of Si", "r²SCAN": -0.26, "PBEsol": -0.29, "RPBE": -0.33}, {"member": "Ru in place of Si", "r²SCAN": -2.13, "PBEsol": -1.78, "RPBE": -1.76}, {"member": "Sb in place of Si", "r²SCAN": -0.38, "PBEsol": -0.44, "RPBE": -0.49}, {"member": "W in place of Si", "r²SCAN": -1.8, "PBEsol": -1.77, "RPBE": -1.7}], "agreement": {"margin": 0.05, "all methods": {"on_each_member's_sign": {"agree": 12, "disagree": 0}, "on_each_pair's_order": {"agree": 58, "disagree": 2, "too_close_to_tell": 6}}, "PBEsol against r²SCAN": {"on_each_member's_sign": {"agree": 12, "disagree": 0}, "on_each_pair's_order": {"agree": 60, "disagree": 0, "too_close_to_tell": 6}, "mean_difference": 0.0983, "mean_absolute_difference_as_percent_of_the_mean_size": 12.9, "mean_absolute_difference_in_changes_between_members_as_percent_of_their_mean_size": 21.2}, "RPBE against r²SCAN": {"on_each_member's_sign": {"agree": 12, "disagree": 0}, "on_each_pair's_order": {"agree": 59, "disagree": 2, "too_close_to_tell": 5}, "mean_difference": 0.0942, "mean_absolute_difference_as_percent_of_the_mean_size": 15.4, "mean_absolute_difference_in_changes_between_members_as_percent_of_their_mean_size": 21.8}}}, {"quantity": "change in the ideal work of separation, in eV for each guest, when the boundary is parted into two free faces, with the guest in its lowest form on or just under either face", "methods_and_checks": ["r²SCAN relaxations, from a learned potential's search, with the other methods as single points on those structures, scaled to their own lattices. They're at 0 K, with one guest in a small periodic cell. A guest is kept to its named sort of site, in the bulk too, though it may prefer another. In our tests on 6 cases in conducting compounds, twice the area moved the lowest segregation energy by 0.03 eV on average (3% of the mean size, and at most 0.05 eV), and the change in the work of separation by 0.02 eV on average (2% of the mean size, and at most 0.03 eV). Harder searches on other potentials found a form over 0.05 eV lower, in the bulk or at the boundary, in 1 of 20 random cases, and on the faces in 1 of 20. The wider cells were of NiAl, RuAl and TiN, the searches were in those, ZrN and TaN, and neither had a silicide or an antisite. Too few measurements could be compared to pass or fail our changes to cohesion in conducting compounds. r²SCAN had the right sign for 0 of 2 guests that mechanical tests find to strengthen NiAl's boundaries, or for 2 of 2 with the guest left where the cut finds it. No other compound was checked."], "members": [{"member": "B in place of Si", "r²SCAN": -0.3, "PBEsol": -0.17, "RPBE": -0.27}, {"member": "C in place of Si", "r²SCAN": -1.17, "PBEsol": -1.13, "RPBE": -1.27}, {"member": "Al in place of Si", "r²SCAN": 0.46, "PBEsol": 0.35, "RPBE": 0.38}, {"member": "P in place of Si", "r²SCAN": -0.93, "PBEsol": -0.82, "RPBE": -0.86}, {"member": "S in place of Si", "r²SCAN": -3.12, "PBEsol": -2.35, "RPBE": -2.76}, {"member": "Cl in place of Si", "r²SCAN": -4.62, "PBEsol": -3.97, "RPBE": -4.3}, {"member": "Ti in place of Si", "r²SCAN": 0.01, "PBEsol": 0.08, "RPBE": 0.01}, {"member": "Cu in place of Si", "r²SCAN": 0.94, "PBEsol": 0.92, "RPBE": 0.76}, {"member": "As in place of Si", "r²SCAN": -1.47, "PBEsol": -1.02, "RPBE": -1.3}, {"member": "Ru in place of Si", "r²SCAN": -0.35, "PBEsol": -0.32, "RPBE": -0.34}, {"member": "Sb in place of Si", "r²SCAN": -2.48, "PBEsol": -2.29, "RPBE": -2.29}, {"member": "W in place of Si", "r²SCAN": -0.81, "PBEsol": -0.6, "RPBE": -0.61}], "agreement": {"margin": 0.05, "all methods": {"on_each_member's_sign": {"agree": 11, "disagree": 0, "too_close_to_tell": 1}, "on_each_pair's_order": {"agree": 64, "disagree": 1, "too_close_to_tell": 1}}, "PBEsol against r²SCAN": {"on_each_member's_sign": {"agree": 11, "disagree": 0, "too_close_to_tell": 1}, "on_each_pair's_order": {"agree": 64, "disagree": 1, "too_close_to_tell": 1}, "mean_difference": 0.21, "mean_absolute_difference_as_percent_of_the_mean_size": 16.7, "mean_absolute_difference_in_changes_between_members_as_percent_of_their_mean_size": 16.7}, "RPBE against r²SCAN": {"on_each_member's_sign": {"agree": 11, "disagree": 0, "too_close_to_tell": 1}, "on_each_pair's_order": {"agree": 64, "disagree": 0, "too_close_to_tell": 2}, "mean_difference": 0.0825, "mean_absolute_difference_as_percent_of_the_mean_size": 10.3, "mean_absolute_difference_in_changes_between_members_as_percent_of_their_mean_size": 11.0}}}]}